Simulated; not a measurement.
{"material": "Al0.75Sc0.25N with As on 2.08% of the anion sites, stress-free", "series": ["Wurtzites with 1 As on anion sites, in a cell of 48 formula units, stress-free: the host changes", "Al0.75Sc0.25N with n As on anion sites, in a cell of 48 formula units, stress-free: the number n changes"], "method": "Plane-wave PAW DFT in our DFT code, with static nuclei, in a neutral periodic cell of 48 formula units, Al36Sc12N47As. Structures were searched with the learned potential PET-MAD, which also proposed the steps, and relaxed on r²SCAN+rVV10's forces at the k-point (¼, ¼, ¼). Values in r²SCAN, PBEsol and LDA are each relaxed again in that functional, on its own lattice, and HSE06's are single points on the r²SCAN+rVV10 structures. Energies, gaps and charges are taken on four k-points that include Γ, after a search for lower electronic states, which also tries spin in the main method, and in the others if the gap is narrow. A gap is between the last filled and the first empty level there, a defect's included. The smooth cutoff is centred at 570 eV, or 510 eV in HSE06. The cell's size and c/a are free, and it keeps its hexagonal or cubic shape. The cations are in one fixed quasi-random arrangement. Coordinations are Hoppe's effective ones, with their weighted bond lengths. PET-MAD tried each compensating vacancy or guest anion on each site in turn, separately in each stress-free phase. The layered structure is the wurtzite's own cell, relaxed with each column's mean buckling held at zero, so it needn't be a minimum. Rock salt and zinc blende have a quasi-random arrangement of their own. Two cells' levels are lined up by the mean electrostatic potential at their N atoms. There is no vibrational, surface or interface energy.", "known_errors": ["The checks against measurements give mean differences, for r²SCAN+rVV10 unless another method is named. Our marks were set beforehand. A value's is in brackets, and changes between compositions or stresses have to be within 50% of their size, with 80% going the right way.", "The lattice constant a, against AlScN and GaScN films: 0.8% off on 13 values (mark 1%); the changes are 31% off; 9 of 9 go the right way. This met our marks.", "The ratio c/a, against AlScN, AlBN, GaScN and ZnMgO films: 0.9% off on 20 values (mark 1.5%); the changes are 33% off; 12 of 12 go the right way. This met our marks.", "The HSE06 gap, against AlScN, AlBN, AlYN and ZnMgO films: 12% off on 13 values (mark 10%); the changes are 39% off; 7 of 8 go the right way. This missed our marks.", "The dopant's share past which rock salt is lower than wurtzite, against where it first appears in films: 33% off on 4 values (mark 25%). This missed our marks. It's 49% against 35 to 40% in AlScN, 37% against 58% in ZnMgO, and 19% against 30% in AlCrN.", "Other dopants weren't checked, nor the effects of vacancies or strain.", "VASP's r²SCAN+rVV10 differs by 1% on 7 energies (of 339 meV per formula unit on average).", "In undoped crystals, on 33 energies (of 350 meV per formula unit on average), the differences from the RPA are 3% for r²SCAN+rVV10, 5% for r²SCAN, 9% for PBEsol, 6% for LDA and 4% for HSE06.", "A doped cell's stress-free phases are searched twice, the second time harder. So a lower form may remain.", "Another quasi-random arrangement of the dopants changed 36 energies between phases by 5% on average, and 27 meV per formula unit at most."], "energy_over_the_wurtzite_phase_meV_per_formula_unit": {"layered hexagonal (held flat)": {"r²SCAN+rVV10": 163.3, "r²SCAN": 173.0, "PBEsol": 124.8, "LDA": 118.5, "HSE06": 162.6, "methods_agree_on_the_sign": "yes"}, "rock salt": {"r²SCAN+rVV10": 226.1, "r²SCAN": 269.6, "PBEsol": 138.9, "LDA": 120.5, "HSE06": 230.3, "methods_agree_on_the_sign": "yes"}, "zinc blende": {"r²SCAN+rVV10": 100.8, "r²SCAN": 99.8, "PBEsol": 94.9, "LDA": 98.6, "HSE06": 104.2, "methods_agree_on_the_sign": "yes"}}, "lowest_of_these": {"r²SCAN+rVV10": "wurtzite", "r²SCAN": "wurtzite", "PBEsol": "wurtzite", "LDA": "wurtzite", "HSE06": "wurtzite"}, "changes": {"from": "AlN with Sc on 25% of the cation sites, stress-free", "the layered hexagonal (held flat) phase's energy over the wurtzite phase's, in meV per formula unit": {"r²SCAN+rVV10": 51.7, "r²SCAN": 50.7, "PBEsol": 50.0, "LDA": 52.1, "HSE06": 52.9, "methods_agree_on_the_sign": "yes"}, "the rock salt phase's energy over the wurtzite phase's, in meV per formula unit": {"r²SCAN+rVV10": 68.4, "r²SCAN": 67.2, "PBEsol": 64.4, "LDA": 67.1, "HSE06": 70.0, "methods_agree_on_the_sign": "yes"}, "the zinc blende phase's energy over the wurtzite phase's, in meV per formula unit": {"r²SCAN+rVV10": 1.0, "r²SCAN": 0.9, "PBEsol": 1.5, "LDA": 2.1, "HSE06": 0.5, "methods_agree_on_the_sign": "too close to tell"}, "the wurtzite phase's gap, in eV": {"r²SCAN+rVV10": -0.84, "r²SCAN": -0.85, "PBEsol": -0.79, "LDA": -0.81, "HSE06": -0.96, "methods_agree_on_the_sign": "yes"}, "the wurtzite phase's last filled and first empty levels, in eV": {"HSE06": [0.66, -0.3]}}, "phases": {"wurtzite": {"search": "PET-MAD relaxed 91 starts, of which 91 kept this phase, and r²SCAN+rVV10 refined 8.", "r²SCAN+rVV10": {"a_A": 3.241, "c_A": 5.009, "c_over_a": 1.545, "mean_u": 0.3925, "least_and_most_buckling_of_a_column_A": [0.12, 0.63], "volume_per_cation_site_A3": 22.79, "by_element": {"Al": {"coordination": 3.9, "bond_A": 1.904, "bader_charge_e": 2.49}, "Sc": {"coordination": 4.0, "bond_A": 2.084, "bader_charge_e": 1.89}, "N": {"coordination": 3.8, "bond_A": 1.933, "bader_charge_e": -2.34}, "As": {"coordination": 4.1, "bond_A": 2.37, "bader_charge_e": -2.15}}}, "r²SCAN": {"a_A": 3.245, "c_A": 5.022}, "PBEsol": {"a_A": 3.247, "c_A": 5.003}, "LDA": {"a_A": 3.223, "c_A": 4.956}, "gap_eV": {"r²SCAN+rVV10": 3.09, "r²SCAN": 3.12, "PBEsol": 2.64, "LDA": 2.59, "HSE06": 3.85}, "lowest_sites_found": [{"what": "As", "bonded_sites": ["Al", "Al", "Al", "Sc"]}]}, "layered hexagonal (held flat)": {"r²SCAN+rVV10": {"a_A": 3.404, "c_A": 4.315, "c_over_a": 1.268, "mean_u": 0.5, "least_and_most_buckling_of_a_column_A": [0.0, 0.0], "volume_per_cation_site_A3": 21.65, "by_element": {"Al": {"coordination": 4.4, "bond_A": 1.962, "bader_charge_e": 2.51}, "Sc": {"coordination": 4.7, "bond_A": 2.113, "bader_charge_e": 1.87}, "N": {"coordination": 4.4, "bond_A": 1.992, "bader_charge_e": -2.36}, "As": {"coordination": 5.0, "bond_A": 2.309, "bader_charge_e": -2.09}}}, "r²SCAN": {"a_A": 3.408, "c_A": 4.323}, "PBEsol": {"a_A": 3.412, "c_A": 4.302}, "LDA": {"a_A": 3.386, "c_A": 4.26}, "gap_eV": {"r²SCAN+rVV10": 1.77, "r²SCAN": 1.79, "PBEsol": 1.4, "LDA": 1.32, "HSE06": 2.57}, "last_filled_and_first_empty_levels'_shifts_from_the_wurtzite_phase_eV": {"HSE06": [1.1, -0.18]}}, "rock salt": {"search": "PET-MAD relaxed 91 starts, of which 91 kept this phase, and r²SCAN+rVV10 refined 18.", "r²SCAN+rVV10": {"a_A": 4.202, "volume_per_cation_site_A3": 18.55, "by_element": {"Al": {"coordination": 5.7, "bond_A": 2.055, "bader_charge_e": 2.52}, "Sc": {"coordination": 5.9, "bond_A": 2.167, "bader_charge_e": 1.89}, "N": {"coordination": 5.7, "bond_A": 2.077, "bader_charge_e": -2.37}, "As": {"coordination": 5.8, "bond_A": 2.317, "bader_charge_e": -2.26}}}, "r²SCAN": {"a_A": 4.208}, "PBEsol": {"a_A": 4.202}, "LDA": {"a_A": 4.167}, "gap_eV": {"r²SCAN+rVV10": 1.9, "r²SCAN": 1.92, "PBEsol": 1.43, "LDA": 1.36, "HSE06": 2.62}, "last_filled_and_first_empty_levels'_shifts_from_the_wurtzite_phase_eV": {"HSE06": [0.73, -0.49]}, "lowest_sites_found": [{"what": "As", "bonded_sites": ["Al", "Al", "Al", "Al", "Al", "Sc"]}]}, "zinc blende": {"search": "PET-MAD relaxed 91 starts, of which 91 kept this phase, and r²SCAN+rVV10 refined 10.", "r²SCAN+rVV10": {"a_A": 4.514, "volume_per_cation_site_A3": 23.0, "by_element": {"Al": {"coordination": 3.9, "bond_A": 1.909, "bader_charge_e": 2.48}, "Sc": {"coordination": 4.0, "bond_A": 2.075, "bader_charge_e": 1.87}, "N": {"coordination": 3.8, "bond_A": 1.935, "bader_charge_e": -2.33}, "As": {"coordination": 4.0, "bond_A": 2.311, "bader_charge_e": -2.28}}}, "r²SCAN": {"a_A": 4.521}, "PBEsol": {"a_A": 4.518}, "LDA": {"a_A": 4.481}, "gap_eV": {"r²SCAN+rVV10": 2.57, "r²SCAN": 2.6, "PBEsol": 2.1, "LDA": 2.09, "HSE06": 3.15}, "last_filled_and_first_empty_levels'_shifts_from_the_wurtzite_phase_eV": {"HSE06": [0.01, -0.69]}, "lowest_sites_found": [{"what": "As", "bonded_sites": ["Al", "Al", "Al", "Al"]}]}}, "r²SCAN+rVV10_structure_of_the_wurtzite_phase": {"cell_A": [[9.724, 0.0, 0.0], [0.0, 11.229, 0.0], [0.0, 0.0, 10.019]], "fractional_positions": {"Al": "0.9974 0.0030 0.0009; 0.1606 0.2535 0.0007; 0.9991 0.1629 0.2509; 0.1578 0.4187 0.2491; 0.9914 0.0025 0.5043; 0.1474 0.2576 0.5026; 0.9935 0.1690 0.7543; 0.1556 0.4179 0.7553; 0.9977 0.4999 0.9997; 0.9981 0.6659 0.2561; 0.1342 0.9067 0.2639; 0.9930 0.4989 0.5067; 0.1555 0.7490 0.5065; 0.9904 0.6643 0.7501; 0.1518 0.9165 0.7401; 0.3280 0.2001 0.2725; 0.5067 0.4152 0.2590; 0.5139 0.2524 0.5002; 0.3327 0.4966 0.0091; 0.5071 0.7465 0.9988; 0.5337 0.9071 0.2674; 0.5123 0.7463 0.5076; 0.5112 0.9091 0.7398; 0.8348 0.2470 0.0013; 0.6698 0.1612 0.2589; 0.6778 0.9986 0.5072; 0.8340 0.2490 0.5061; 0.6752 0.1650 0.7498; 0.8377 0.4154 0.7550; 0.6680 0.4999 0.9986; 0.8378 0.7491 0.0008; 0.8385 0.9181 0.2551; 0.6783 0.5015 0.5089; 0.8347 0.7507 0.5054; 0.6785 0.6690 0.7559; 0.8387 0.9155 0.7518", "Sc": "0.1557 0.7511 0.9947; 0.3303 0.0006 0.9461; 0.4978 0.2523 0.0034; 0.3335 0.9943 0.4807; 0.3269 0.1750 0.7193; 0.5054 0.4195 0.7429; 0.3343 0.6751 0.2441; 0.3272 0.4964 0.4868; 0.3326 0.6678 0.7452; 0.6702 0.9947 0.9961; 0.8363 0.4095 0.2457; 0.6768 0.6641 0.2450", "N": "0.9945 0.0016 0.1932; 0.1588 0.2563 0.1953; 0.9953 0.1644 0.4420; 0.1429 0.4139 0.4367; 0.9939 0.0068 0.6920; 0.1394 0.2610 0.6893; 0.9981 0.1679 0.9456; 0.1634 0.4195 0.9479; 0.0078 0.5094 0.1881; 0.1495 0.7528 0.2022; 0.9952 0.6624 0.4479; 0.1427 0.9096 0.4518; 0.9966 0.5013 0.6970; 0.1475 0.7527 0.6972; 0.9842 0.6563 0.9371; 0.1461 0.9222 0.9274; 0.5043 0.2523 0.2168; 0.3285 0.1908 0.4653; 0.5197 0.4163 0.4521; 0.3328 0.9850 0.7017; 0.5201 0.2443 0.6879; 0.3186 0.1833 0.9276; 0.4995 0.4287 0.9493; 0.3337 0.4865 0.2083; 0.5122 0.7599 0.1875; 0.3335 0.6833 0.4594; 0.5248 0.9071 0.4547; 0.3166 0.4915 0.6920; 0.5191 0.7467 0.6938; 0.3416 0.6604 0.9627; 0.5058 0.8991 0.9262; 0.6780 0.9991 0.2063; 0.8328 0.2331 0.1907; 0.6727 0.1623 0.4488; 0.8336 0.4133 0.4546; 0.6747 0.9993 0.6984; 0.8337 0.2510 0.6962; 0.6761 0.1708 0.9378; 0.8343 0.4130 0.9501; 0.6588 0.4910 0.1864; 0.8494 0.7586 0.1912; 0.6737 0.6635 0.4528; 0.8359 0.9144 0.4466; 0.6864 0.5086 0.6985; 0.8352 0.7536 0.6946; 0.6734 0.6655 0.9499; 0.8472 0.9089 0.9402", "As": "0.3351 0.0040 0.2020"}}, "run_times": ["one phase's search with PET-MAD, and its r²SCAN+rVV10 relaxations in our DFT code, 6 runs (96 atoms): 388 to 1,220 s each on 8 vCPUs (AMD EPYC 9755, Intel Xeon).", "one route's r²SCAN+rVV10 relaxations and elastic bands in our DFT code, with starts and steps from PET-MAD (96 atoms): 605 s on 8 vCPUs (AMD EPYC 9755).", "r²SCAN+rVV10 single points in our DFT code, with a search for lower electronic states and Bader charges (96 atoms): 912 s on 8 vCPUs (AMD EPYC 9755).", "the phases, bands and saddle relaxed again in r²SCAN, in our DFT code, with steps from PET-MAD (96 atoms): 636 s on 8 vCPUs (AMD EPYC 9755).", "r²SCAN single points in our DFT code, with a search for lower electronic states (96 atoms): 316 s on 8 vCPUs (AMD EPYC 9755).", "the phases, bands and saddle relaxed again in PBEsol, in our DFT code, with steps from PET-MAD (96 atoms): 372 s on 8 vCPUs (AMD EPYC 9755).", "PBEsol single points in our DFT code, with a search for lower electronic states (96 atoms): 111 s on 8 vCPUs (AMD EPYC 9755).", "the phases, bands and saddle relaxed again in LDA, in our DFT code, with steps from PET-MAD (96 atoms): 400 s on 8 vCPUs (AMD EPYC 9755).", "LDA single points in our DFT code, with a search for lower electronic states (96 atoms): 78 s on 8 vCPUs (AMD EPYC 9755).", "HSE06 single points in our DFT code, with a search for lower electronic states (96 atoms): 35 s on one H100."]}